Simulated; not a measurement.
{"formula": "YAuGa", "space_group": "Pnma", "property": "orbital make-up of the electronic states", "method": {"name": "r²SCAN, with Löwdin's projections of the states", "program": "our DFT code", "known_error": "In our tests on 61 crystals, our DFT code and VASP agreed within 0.05 eV on a centre and 1 point on a share nine times in ten, but another choice of orbitals often changes a share by 10 to 60% of itself, and typically moves a centre by 0.1 eV, or by 0.3 for an early metal's d and 0.7 for a metal's p."}, "notes": ["Our DFT code projects the states on free atoms' orbitals, made orthogonal by Löwdin's method, and our own script averages over energy, so counts and shares are approximate.", "A shell's centre is the mean energy of the middle 80% of its filled states, over all its element's atoms, and its marks are the means around their 10% and 90% points. Its count includes its share of the bonds, so a formally empty shell has one too.", "Energies are from the Fermi level, and states are counted down to −12 eV, or −17 for Y 4d, Ga 4s and Ga 4p. A shell may have gaps between its marks, so its centre is a mean and needn't be a level. Weight in a distant band can pull a mark far out, and the centre too.", "Densities of states are of both spins, and are converged to about 5%, except beside narrow peaks and in dips. Those at the Fermi level are averaged over about 0.1 eV, so beside a steep edge they take in its tail.", "The rest of the states lies in shells that aren't named, such as most elements' outer s, or in no orbital, as between the atoms. Most metals' empty p shells aren't projected on, so their neighbours' counts and shares take in part of that weight.", "The d shell of Y is wide enough to take in part of the neighbours' states, so its weight in the filled states and at the Fermi level can be too high.", "These states are calculated without spin–orbit coupling, which would split Au 5d."], "caution": "The crystal's structure or ground state is in some doubt; see the notes after the results.", "structure": {"cell": {"a": 7.14, "b": 4.472, "c": 7.723}, "sites": [["Y", "4c", 0.002, 0.25, 0.2144], ["Au", "4c", 0.2873, 0.25, 0.9156], ["Ga", "4c", 0.1968, 0.25, 0.5854]], "relaxed_in": "r²SCAN", "starting_structure": "a calculated one from the Open Quantum Materials Database"}, "values": {"filled_shells": {"Y 4d": {"electrons_per_atom": 2.0, "centre_eV": -2.63, "lower_mark_eV": -6.8, "upper_mark_eV": -0.3}, "Au 5d": {"electrons_per_atom": 9.5, "centre_eV": -5.25, "lower_mark_eV": -6.1, "upper_mark_eV": -4.2}, "Ga 4s": {"electrons_per_atom": 1.2, "centre_eV": -6.68, "lower_mark_eV": -8.7, "upper_mark_eV": -2.4}, "Ga 4p": {"electrons_per_atom": 2.6, "centre_eV": -2.62, "lower_mark_eV": -6.1, "upper_mark_eV": -0.5}}, "states_at_the_fermi_level_per_eV_per_atom": 0.39, "mean_states_per_eV_per_atom_in_ranges_from_the_fermi_level": {"−1.5 to 0 eV": 0.57, "−0.3 to 0 eV": 0.46, "0 to 0.3 eV": 0.35, "0 to 1.5 eV": 0.47}, "shares_at_the_fermi_level_percent": {"Y 4d": 51, "Ga 4p": 33, "Au 5d": 7, "Ga 4s": 2, "the rest": 8}, "states_at_the_fermi_level_per_eV_per_atom_of_its_element": {"Y 4d": 0.59, "Au 5d": 0.081, "Ga 4s": 0.018, "Ga 4p": 0.38}}, "ground_state": {"method": "r²SCAN", "program": "our DFT code", "energy_above_hull_meV_per_atom": 11, "magnetic_order": "none"}, "notes_on_the_results": {"notes": ["Within 1.5 eV of the Fermi level the density of states, per eV and atom and averaged over about 0.1 eV, is highest (0.82) at +0.85 eV. It stays above half of that from +0.63 to +1.33 eV. Within 1.5 eV of the Fermi level it is lowest (0.30) at +0.40 eV.", "The remaining notes are on the crystal's structure and ground state.", "The crystal lies 11 meV per atom above another structure of this formula, one built by analogy with a form of CeAgGa, in space group Imm2."]}, "run_times": {"this_property": ["Our DFT code, r²SCAN single point with density of states (12 atoms, 200 k-points, 1,215-point k-mesh for the density of states): 30 s on 16 vCPUs (Intel Xeon)."]}}